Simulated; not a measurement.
{"formula": "Al4CO4", "space_group": "Cmc2_1", "property": "vacancy", "of": {"defect": "C vacancy", "charge": 0}, "method": {"name": "r²SCAN supercell, relaxed in a fixed cell", "program": "dft", "known_error": "In 25 pure metals the vacancy's energy was 0.3 eV from the measured one on average and up to 1.1 eV off, and five vacancies other than O's in compounds with a gap were 0.2 to 1.1 eV too low; no alloy or metallic compound was checked, and of magnetic compounds only two oxides, whose O vacancies were 0.3 and 0.9 eV too high."}, "notes": ["It is in a supercell of 72 atoms that repeats every 10.3 Å.", "In the compound the chemical potential of C is at most its element's, and wherever it is lower, the vacancy costs less by as much.", "Only the neutral defect was calculated, though in a crystal with a gap a charged one may cost less.", "The remaining notes are on the crystal's structure and ground state.", "The gap in r²SCAN is typically 20 to 30% too narrow, by our tests."], "values": {"formation_energy_with_its_atom_put_in_its_element_eV": 4.61, "element_as": "graphite (space group P6_3/mmc)", "change_of_net_moment_muB": 0.0}, "structure": {"cell": {"a": 5.737, "b": 8.538, "c": 9.095}, "sites": [["Al", "4a", 0, 0.0619, 0], ["Al", "4a", 0, 0.3986, 0.0804], ["Al", "8b", 0.2288, 0.3359, 0.7904], ["C", "4a", 0, 0.1952, 0.1747], ["O", "4a", 0, 0.1952, 0.8448], ["O", "4a", 0, 0.4419, 0.7008], ["O", "8b", 0.2449, 0.0652, 0.4661]], "relaxed_in": "r²SCAN", "starting_structure": "a measured one from the Crystallography Open Database"}, "ground_state": {"method": "r²SCAN", "program": "dft", "energy_above_hull_meV_per_atom": 0, "magnetic_order": "none"}, "notes_on_the_results": {"notes": ["With no atom moved, it would take 6.06 eV in a run without spin, and perhaps less with spin.", "Relaxing moves the nearest atoms: 4 Al by between 0.04 Å inwards and 0.10 Å outwards.", "The crystal's gap in r²SCAN is 4.34 eV, and the vacancy leaves 2.0 electrons in it, about 2.4 eV above the valence band.", "A learned potential (PET-OMat) gave DFT its first guess, and found no other low minimum by pushing the atoms around this vacancy. From the undistorted crystal, DFT reached the same energy."]}, "run_times": {"this_property": ["The learned potential PET-OMat, relaxations of a supercell with a vacancy (71 atoms, 1 defect position): 36 s on 16 vCPUs (Intel Xeon).", "r²SCAN relaxation in a fixed cell, 3 runs (9 k-points): from 81 s (71 atoms, 10 steps) to 93 s (72 atoms, 4 steps) on 16 vCPUs (AMD EPYC), summing to 4.4 min.", "r²SCAN single point, 6 runs (71 atoms): from 28 s to 2.1 min (both of those: 9 k-points, spin-polarised) on 16 vCPUs, summing to 5.6 min.", "r²SCAN single point, 2 runs (18 atoms): 7 s (36 k-points) and 10 s (108 k-points) on 4 vCPUs (AMD EPYC).", "Together these used 2.9 vCPU-hours.", "Its runs, timed or not, include those on the perfect crystal, but not any shared ones behind its element's energy."]}}